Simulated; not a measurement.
{"formula": "Ni3S2", "space_group": "R32", "property": "relaxed structure and ground state", "method": {"name": "revPBE+D3", "program": "dft", "in_general": "The crystal is relaxed with density functional theory in a plane-wave PAW code, using revPBE+D3, with spin. That is revPBE, a GGA functional, with the D3(BJ) correction for dispersion forces. DFT starts from a learned potential's guess (PET-MAD or PET-OMat) where that lies near the starting structure, and from the starting structure too where the guess goes far. A few collinear magnetic orders are tried wherever a moment survives, and the relaxation keeps the starting symmetry unless such an order lowers it. All this is at 0 K, for perfectly ordered crystals, without zero-point energy, spin–orbit coupling or a Hubbard U."}, "caution": "Some of these results are doubtful; see the notes after them.", "structure": {"cell": {"a": 5.637, "c": 6.996}, "sites": [["Ni", "9d", 0.7435, 0, 0], ["S", "6c", 0, 0, 0.25]], "relaxed_in": "revPBE+D3", "starting_structure": "a measured one from the Crystallography Open Database", "before_relaxation": {"space_group": "R32", "cell": {"a": 5.746, "c": 7.135}, "sites": [["Ni", "9d", 0.747, 0, 0], ["S", "6c", 0, 0, 0.245]]}}, "values": {"volume_Å3_per_atom": 12.83, "density_g_per_cm3": 6.22, "formation_energy_eV_per_atom": -0.44, "band_gap_eV": 0.0, "magnetic_order": "none"}, "measured": ["Measured at an unlisted temperature: a = 5.746 Å and c = 7.135 Å (Fleet, American Mineralogist 62, 341, 1977; COD 9000564). The relaxed volume is 5.6% smaller. In the measured cell, the relaxed fractional coordinates put every atom within 0.04 Å of its measured place."], "notes_on_the_results": {"notes": ["Relaxed Ni₃S₂: space group R32, 5 atoms in the primitive cell, 12.83 Å³ per atom, 6.22 g/cm³", "Neighbours: Ni has 4 S (2 at 2.21 and 2 at 2.27 Å) and 4 Ni (2 at 2.45 and 2 at 2.50 Å) [NiS₄ tetrahedron, angles 101 to 127°]. S has 6 Ni (3 at 2.21 and 3 at 2.27 Å).", "Formation energy: −0.440 eV per atom, from ferromagnetic fcc Ni (space group Fm-3m) and orthorhombic S₈ (space group Fddd).", "D3's coefficients for Ni aren't steady in this crystal. As its lengths go from 85% to 102%, their change moves D3's energy by 25 meV per atom, by the program s-dftd3. In our tests of HSE06+D3, crystals in which it moved by over 8 meV per atom typically came out 2% larger in volume than in r²SCAN+rVV10, and others 3% smaller. So this cell and its energy may be false.", "Magnetism: no moments. No lower state came from starting with parallel spins.", "Band gap (revPBE+D3): none, so it is a metal. The density of states at the Fermi level, averaged over about 0.1 eV, is 0.39 per eV per atom."], "on_the_method": {"caveats": ["D3's coefficients for Ni aren't steady in this crystal. As its lengths go from 85% to 102%, their change moves D3's energy by 25 meV per atom, by the program s-dftd3. In our tests of HSE06+D3, crystals in which it moved by over 8 meV per atom typically came out 2% larger in volume than in r²SCAN+rVV10, and others 3% smaller. So this cell and its energy may be false.", "D3's coefficients change steeply with this crystal's size, which may have given it a false cell, energy, modulus or magnetic order."]}}, "run_times": {"this_calculation": ["The learned potential PET-OMat, first guess at the structure, which DFT may not use (5 atoms): 16 s on 4 vCPUs (Intel Xeon).", "revPBE+D3 single point, 5 runs (5 atoms): from 4 s (500 k-points, light settings) to 19 s (500 k-points, spin-polarised, light settings) on 4 vCPUs (Intel Xeon), summing to 52 s.", "revPBE+D3 relaxation (5 atoms, 9×9×9 k-mesh, 5 steps): 36 s on 4 vCPUs (Intel Xeon).", "revPBE+D3 single point with band energies (5 atoms, 686 k-points, bands at 371 k-points): 24 s on 4 vCPUs (Intel Xeon).", "s-dftd3, D3 dispersion energies at several volumes (5 atoms): 1 s on 4 vCPUs (Intel Xeon).", "Together these used 8.6 vCPU-minutes."]}}